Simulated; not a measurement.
{"material": "amorphous SiO₂/largely crystalline HfO₂ with an oxide layer of 50% Ge and 50% Zr", "family": "dipole layers between amorphous silica and largely crystalline hafnia", "design": {"dopant": "Ge", "codopant": "Zr", "share": 50}, "added_cations_1e14_per_cm2": {"Ge": 3.63, "Zr": 3.63}, "method": "Learned potentials made this structure. NEP89 quenched the two films, and PET-MAD relaxed them, and then, with every mass set to 25 u, melted the middle of the stack at 5000 K, held it at 3200 K for 4.5 ps, cooled it to 1400 K in 9 ps and then to 100 K, and relaxed it. r²SCAN at 500 eV (PAW, Γ point, dipole correction) then relaxed it for up to 12 steps, towards 0.12 eV/Å. Atoms tagged 0 stayed where the potentials put them, and those tagged 2 moved as one body. The undoped stacks' and crystalline oxides' values were calculated beforehand in the DFT code, with the same PAW files. A threshold shift is the vacuum step of a blank, which is the same stack with a layer of HfO₂, less this stack's.", "check_against_measurements": "This method missed its check: for six elements, differences between mean shifts were 0.32 V off, where 0.25 was allowed and predicting no change gives 0.44. That supports a large change's direction, and not its size. The other quantities are unchecked. No measured shift was compared for Ge. No measured shift was compared for Zr.", "limits": "There is no silicon channel, gate metal or fixed charge, and the layer was put at the interface by hand. The potentials have no explicit long-range electrostatics. PET-MAD's energies favour large dipoles more than r²SCAN's do, so it probably exaggerates differences between layers. The slab's free faces can set its gap. The melt's height is fixed by an assumed volume for each oxide, which the added thickness mostly repeats.", "note": "This is one small glass. Its step scatters from glass to glass by 0.6 to 1.2 V, depending on the layer, so only the mean of many is a prediction. A state's shares are as the DFT code divides it among the atoms, and another division would give other shares.", "zero_of_the_shifts": "The blank only adds HfO₂ to HfO₂, which should shift nothing, yet its vacuum step lies 0.26 ± 0.05 V from that of the stack with no layer, for an unknown cause. So the zero of these shifts is unsure by about that much, and those from the blank were mostly more negative than the measured ones. This layer's mean shift is negative from the blank and positive from the stack with no layer, so the calculation doesn't show which way it moves a threshold.", "threshold_shift_of_all_cells_V": {"mean": -0.046, "standard_error": 0.062, "cells": 127, "mean_from_the_stack_with_no_layer": 0.218}, "r2SCAN": {"vacuum_step_hafnia_less_silica_eV": -1.126, "slab_gap_eV": 4.066, "highest_filled_state_shares": {"O": 0.95, "Si": 0.0, "Hf": 0.05, "Zr": 0.0, "Ge": 0.0}, "lowest_empty_state_shares": {"O": 0.5, "Si": 0.03, "Hf": 0.13, "Zr": 0.2, "Ge": 0.13}, "threshold_shift_V": -0.169, "largest_force_left_eV_per_angstrom": 0.065, "dopants": {"Ge": {"effective_coordination_number": 4.37, "oxygen_bond_angstrom": 1.794, "share_of_its_oxygens_on_Si": 0.59, "share_of_its_oxygens_on_Hf": 0.29}, "Zr": {"effective_coordination_number": 4.65, "oxygen_bond_angstrom": 2.039, "share_of_its_oxygens_on_Si": 0.38, "share_of_its_oxygens_on_Hf": 0.56}}, "Si_O_Si_bridges": 41, "oxygens_on_one_Si": 15, "O_O_bonds": 0}, "structure_from_the_learned_potentials": {"cell_angstrom": [10.5, 10.5, 29.0], "elements": "O O Si O O O O Si O O O Si O O O Si O Si Si O O O O O O O Si O Si Si O O O Si O O Si O Si O Si O O O O Si O O Si O Si O O O O Si O O Si O O Si Si O O Si Si O Si Si O O O O Hf O O O O O O O O O Hf Hf O Hf Hf O O Hf O Hf O O O Hf O Hf Hf O O O O O O Hf Hf O O O Hf Hf O O Hf O Hf O O Hf O O O Hf O O O O Hf Hf O Hf O O O Hf O O O O Hf Hf Zr Zr O Zr O O O O O O O O O O Ge Ge Zr O O O Ge Ge O O", "tags": "100010011000011001001011001001101010111110011001111100111000010011110011221211122212221211122112112121212221221112121211222212211112221121112121111111111111111111111111", "positions_angstrom": [[6.354, 9.111, 9.871], [10.329, 9.98, 5.445], [3.38, 1.358, 6.148], [6.757, 5.049, 8.342], [0.445, 9.227, 10.066], [6.169, 8.656, 5.644], [4.841, 9.188, 7.827], [4.417, 6.181, 14.46], [4.859, 5.75, 12.937], [3.032, 5.545, 5.219], [8.821, 7.913, 5.52], [7.364, 7.682, 6.188], [7.902, 3.769, 6.373], [8.324, 7.486, 10.289], [3.083, 2.142, 10.243], [0.332, 0.782, 6.263], [10.494, 8.426, 7.553], [4.204, 2.095, 9.109], [10.331, 9.633, 8.642], [9.469, 2.91, 8.369], [9.224, 4.325, 10.587], [4.723, 3.605, 8.969], [5.022, 5.97, 10.311], [5.322, 0.95, 9.42], [10.488, 4.592, 6.664], [1.016, 7.548, 5.254], [10.257, 3.539, 9.645], [3.54, 8.05, 5.882], [9.413, 3.357, 6.808], [4.251, 6.547, 11.655], [7.424, 1.658, 12.125], [0.295, 0.471, 7.866], [0.508, 2.436, 10.574], [10.304, 8.426, 5.923], [2.652, 6.442, 11.66], [1.853, 0.997, 5.827], [0.382, 9.578, 11.674], [4.507, 8.164, 12.14], [1.86, 1.858, 11.211], [6.914, 3.707, 13.669], [8.877, 1.422, 12.876], [9.912, 2.078, 5.941], [6.963, 6.157, 5.884], [6.474, 3.872, 10.934], [0.881, 4.597, 9.135], [3.625, 4.202, 5.986], [1.872, 6.428, 7.385], [1.731, 8.82, 12.539], [7.716, 8.54, 9.212], [3.666, 9.535, 10.096], [5.788, 4.652, 9.651], [9.813, 0.264, 12.152], [3.558, 1.579, 7.755], [3.666, 2.724, 5.296], [4.082, 0.076, 12.961], [5.045, 9.838, 9.289], [5.144, 7.596, 14.819], [4.324, 0.111, 5.681], [2.386, 6.914, 5.901], [5.187, 4.408, 6.353], [7.48, 7.823, 7.787], [8.514, 7.506, 11.903], [4.714, 9.126, 6.225], [2.556, 3.998, 7.209], [10.025, 8.132, 12.221], [6.429, 2.964, 12.302], [3.744, 1.716, 13.311], [1.733, 0.249, 11.395], [6.7, 4.818, 6.73], [1.29, 4.928, 7.621], [8.182, 4.301, 18.292], [8.729, 9.779, 8.953], [6.461, 5.748, 23.716], [1.211, 8.502, 21.956], [2.869, 3.245, 18.54], [1.202, 5.774, 21.764], [8.447, 6.002, 12.549], [9.902, 1.931, 19.984], [9.52, 2.924, 12.969], [4.715, 8.504, 21.944], [4.713, 0.529, 21.759], [6.461, 0.498, 23.712], [4.742, 7.262, 18.167], [2.958, 5.749, 23.71], [9.964, 9.622, 22.253], [8.209, 1.785, 23.349], [2.983, 4.61, 20.079], [8.21, 7.034, 23.346], [1.148, 0.602, 19.627], [6.612, 3.111, 16.566], [7.867, 5.566, 15.451], [4.711, 1.787, 23.343], [4.71, 3.252, 21.953], [4.702, 0.776, 19.615], [9.964, 7.024, 19.512], [9.961, 8.187, 23.781], [7.613, 8.695, 15.182], [8.314, 0.593, 19.542], [6.459, 8.189, 23.768], [4.731, 5.853, 19.679], [4.71, 7.039, 23.337], [6.54, 7.103, 20.026], [6.458, 2.939, 23.777], [6.471, 1.952, 19.238], [1.207, 3.25, 21.953], [9.958, 5.745, 23.716], [8.217, 8.499, 21.956], [8.694, 7.286, 15.931], [9.956, 4.369, 22.246], [9.957, 2.937, 23.774], [6.454, 4.583, 20.055], [9.978, 4.584, 20.111], [8.293, 5.97, 19.616], [2.957, 4.37, 22.246], [8.908, 1.569, 17.64], [2.964, 8.188, 23.767], [3.096, 8.49, 18.621], [9.964, 0.496, 23.725], [10.018, 3.206, 18.506], [9.917, 9.945, 20.053], [2.958, 2.938, 23.773], [2.964, 9.621, 22.242], [8.216, 0.523, 21.768], [4.712, 5.774, 21.76], [4.789, 4.274, 18.279], [1.209, 1.785, 23.345], [2.965, 0.497, 23.71], [5.004, 5.016, 15.409], [3.04, 9.887, 20.131], [4.1, 1.737, 17.769], [4.208, 0.439, 16.242], [6.461, 4.37, 22.247], [8.207, 3.246, 21.953], [1.208, 7.036, 23.345], [8.648, 0.925, 14.391], [3.705, 1.816, 14.896], [8.208, 5.773, 21.764], [1.146, 6.025, 19.574], [7.87, 7.176, 17.792], [2.988, 1.908, 20.016], [1.206, 0.527, 21.764], [6.424, 9.926, 20.128], [6.467, 9.622, 22.242], [6.399, 8.44, 18.571], [1.348, 6.776, 13.23], [6.016, 9.028, 13.885], [4.914, 2.492, 12.535], [1.127, 8.63, 16.381], [5.961, 0.037, 15.379], [2.818, 6.423, 14.538], [1.177, 4.515, 18.169], [2.928, 7.1, 20.012], [4.739, 9.805, 18.108], [1.529, 9.798, 18.121], [0.132, 7.269, 15.09], [7.594, 9.942, 17.964], [1.692, 7.261, 17.725], [7.36, 8.416, 12.568], [9.445, 4.55, 12.306], [6.628, 4.337, 15.298], [8.263, 0.18, 16.183], [2.342, 2.287, 12.702], [1.213, 2.034, 18.137], [2.879, 9.493, 15.882], [3.254, 9.489, 11.794], [6.487, 3.537, 18.375], [9.746, 9.324, 16.446], [0.48, 5.112, 12.832]]}, "structure_after_r2SCAN": {"cell_angstrom": [10.5, 10.5, 29.0], "elements": "O O Si O O O O Si O O O Si O O O Si O Si Si O O O O O O O Si O Si Si O O O Si O O Si O Si O Si O O O O Si O O Si O Si O O O O Si O O Si O O Si Si O O Si Si O Si Si O O O O Hf O O O O O O O O O Hf Hf O Hf Hf O O Hf O Hf O O O Hf O Hf Hf O O O O O O Hf Hf O O O Hf Hf O O Hf O Hf O O Hf O O O Hf O O O O Hf Hf O Hf O O O Hf O O O O Hf Hf Zr Zr O Zr O O O O O O O O O O Ge Ge Zr O O O Ge Ge O O", "tags": "100010011000011001001011001001101010111110011001111100111000010011110011221211122212221211122112112121212221221112121211222212211112221121112121111111111111111111111111", "positions_angstrom": [[6.38, 9.082, 9.872], [10.329, 9.98, 5.445], [3.38, 1.358, 6.148], [6.757, 5.049, 8.342], [0.533, 9.2, 10.009], [6.169, 8.656, 5.644], [4.841, 9.188, 7.827], [4.553, 6.073, 14.372], [5.006, 5.714, 12.835], [3.032, 5.545, 5.219], [8.821, 7.913, 5.52], [7.364, 7.682, 6.188], [7.902, 3.769, 6.373], [8.376, 7.41, 10.226], [3.152, 2.078, 10.25], [0.332, 0.782, 6.263], [10.494, 8.426, 7.553], [4.243, 2.08, 9.094], [10.331, 9.633, 8.642], [9.469, 2.91, 8.369], [9.23, 4.238, 10.599], [4.723, 3.605, 8.969], [5.111, 5.992, 10.243], [5.377, 0.942, 9.376], [10.488, 4.592, 6.664], [1.016, 7.548, 5.254], [10.282, 3.506, 9.64], [3.54, 8.05, 5.882], [9.413, 3.357, 6.808], [4.352, 6.528, 11.591], [7.526, 1.614, 11.964], [0.295, 0.471, 7.866], [0.575, 2.395, 10.526], [10.304, 8.426, 5.923], [2.762, 6.37, 11.564], [1.853, 0.997, 5.827], [0.461, 9.512, 11.619], [4.576, 8.133, 12.108], [1.912, 1.821, 11.199], [7.084, 3.654, 13.514], [8.947, 1.347, 12.754], [9.912, 2.078, 5.941], [6.963, 6.157, 5.884], [6.511, 3.834, 10.86], [0.876, 4.596, 9.133], [3.625, 4.202, 5.986], [1.872, 6.428, 7.385], [1.808, 8.736, 12.48], [7.739, 8.508, 9.216], [3.715, 9.538, 10.088], [5.809, 4.638, 9.623], [9.862, 0.18, 12.043], [3.558, 1.579, 7.755], [3.666, 2.724, 5.296], [4.139, 0.054, 12.915], [5.088, 9.83, 9.28], [5.25, 7.486, 14.775], [4.324, 0.111, 5.681], [2.386, 6.914, 5.901], [5.187, 4.408, 6.353], [7.48, 7.823, 7.787], [8.613, 7.435, 11.833], [4.714, 9.126, 6.225], [2.556, 3.998, 7.209], [10.116, 8.061, 12.134], [6.519, 2.896, 12.191], [3.823, 1.684, 13.269], [1.782, 0.213, 11.412], [6.7, 4.818, 6.73], [1.29, 4.928, 7.621], [8.407, 4.103, 18.085], [8.744, 9.764, 8.995], [6.696, 5.538, 23.5], [1.445, 8.292, 21.74], [3.085, 3.042, 18.337], [1.437, 5.564, 21.548], [8.551, 5.961, 12.533], [10.132, 1.729, 19.768], [9.634, 2.822, 12.931], [4.949, 8.294, 21.728], [4.948, 0.319, 21.543], [6.696, 0.288, 23.496], [4.967, 7.053, 17.969], [3.193, 5.54, 23.494], [10.198, 9.412, 22.037], [8.444, 1.575, 23.133], [3.197, 4.407, 19.866], [8.444, 6.824, 23.13], [1.373, 0.409, 19.424], [6.801, 2.94, 16.383], [8.037, 5.414, 15.31], [4.945, 1.577, 23.127], [4.944, 3.043, 21.738], [4.919, 0.562, 19.414], [10.203, 6.828, 19.357], [10.195, 7.977, 23.565], [7.729, 8.522, 15.081], [8.547, 0.386, 19.353], [6.693, 7.979, 23.552], [4.955, 5.648, 19.474], [4.945, 6.829, 23.122], [6.761, 6.883, 19.815], [6.693, 2.729, 23.561], [6.696, 1.742, 19.043], [1.441, 3.04, 21.737], [10.192, 5.535, 23.5], [8.451, 8.289, 21.74], [8.879, 7.134, 15.748], [10.19, 4.159, 22.03], [10.192, 2.727, 23.558], [6.69, 4.368, 19.851], [10.213, 4.377, 19.889], [8.534, 5.772, 19.414], [3.192, 4.16, 22.03], [9.108, 1.387, 17.443], [3.199, 7.978, 23.551], [3.319, 8.27, 18.421], [10.199, 0.286, 23.509], [10.247, 3.003, 18.289], [10.145, 9.741, 19.839], [3.193, 2.728, 23.557], [3.198, 9.411, 22.026], [8.451, 0.313, 21.552], [4.946, 5.564, 21.544], [5.015, 4.073, 18.094], [1.444, 1.575, 23.129], [3.2, 0.287, 23.494], [5.164, 4.883, 15.277], [3.281, 9.675, 19.916], [4.332, 1.544, 17.607], [4.361, 0.277, 16.077], [6.695, 4.16, 22.032], [8.442, 3.036, 21.737], [1.442, 6.826, 23.129], [8.693, 0.81, 14.24], [3.82, 1.758, 14.856], [8.443, 5.563, 21.548], [1.376, 5.816, 19.361], [8.132, 6.998, 17.624], [3.205, 1.709, 19.819], [1.441, 0.317, 21.548], [6.64, 9.71, 19.918], [6.702, 9.412, 22.026], [6.619, 8.229, 18.374], [1.472, 6.654, 13.122], [6.132, 8.9, 13.802], [5.017, 2.434, 12.502], [1.318, 8.482, 16.204], [6.113, -0.078, 15.226], [2.949, 6.274, 14.427], [1.398, 4.318, 17.946], [3.16, 6.892, 19.808], [4.948, 9.6, 17.878], [1.749, 9.6, 17.932], [0.302, 7.098, 14.934], [7.823, 9.733, 17.786], [1.895, 7.077, 17.525], [7.466, 8.366, 12.465], [9.492, 4.463, 12.307], [6.786, 4.206, 15.166], [8.425, 0.027, 16.027], [2.417, 2.268, 12.68], [1.439, 1.826, 17.929], [3.027, 9.359, 15.639], [3.316, 9.457, 11.78], [6.714, 3.335, 18.196], [9.945, 9.195, 16.202], [0.57, 5.007, 12.722]]}, "run_times": ["melt and quench of 2 cells with the learned potential PET-MAD, 64 runs (168 atoms): 2,109 to 6,136 s each on 4 vCPUs (AMD EPYC, Intel Xeon).", "r²SCAN relaxation, 128 runs (168 atoms): 109 to 1,569 s each on 16 vCPUs (AMD EPYC, Intel Xeon).", "HSE06 single point, 4 runs (168 atoms): 424 to 1,477 s each on 16 vCPUs (AMD EPYC, Intel Xeon)."]}